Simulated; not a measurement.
{"material": "amorphous SiO₂/largely crystalline HfO₂ with an oxide layer of 75% Ba and 25% V", "family": "dipole layers between amorphous silica and largely crystalline hafnia", "design": {"dopant": "V", "codopant": "Ba", "share": 75}, "added_cations_1e14_per_cm2": {"Ba": 5.44, "V": 1.81}, "method": "Learned potentials made this structure. NEP89 quenched the two films, and PET-MAD relaxed them, and then, with every mass set to 25 u, melted the middle of the stack at 5000 K, held it at 3200 K for 4.5 ps, cooled it to 1400 K in 9 ps and then to 100 K, and relaxed it. r²SCAN at 500 eV (PAW, Γ point, dipole correction) then relaxed it for up to 12 steps, towards 0.12 eV/Å. Atoms tagged 0 stayed where the potentials put them, and those tagged 2 moved as one body. The undoped stacks' and crystalline oxides' values were calculated beforehand in the DFT code, with the same PAW files. A threshold shift is the vacuum step of a blank, which is the same stack with a layer of HfO₂, less this stack's.", "check_against_measurements": "This method missed its check: for six elements, differences between mean shifts were 0.32 V off, where 0.25 was allowed and predicting no change gives 0.44. That supports a large change's direction, and not its size. The other quantities are unchecked. No measured shift was compared for Ba. No measured shift was compared for V.", "limits": "There is no silicon channel, gate metal or fixed charge, and the layer was put at the interface by hand. The potentials have no explicit long-range electrostatics. PET-MAD's energies favour large dipoles more than r²SCAN's do, so it probably exaggerates differences between layers. The slab's free faces can set its gap. The melt's height is fixed by an assumed volume for each oxide, which the added thickness mostly repeats.", "note": "This is one small glass. Its step scatters from glass to glass by 0.6 to 1.2 V, depending on the layer, so only the mean of many is a prediction. A state's shares are as the DFT code divides it among the atoms, and another division would give other shares.", "zero_of_the_shifts": "The blank only adds HfO₂ to HfO₂, which should shift nothing, yet its vacuum step lies 0.26 ± 0.05 V from that of the stack with no layer, for an unknown cause. So the zero of these shifts is unsure by about that much, and those from the blank were mostly more negative than the measured ones.", "threshold_shift_of_all_cells_V": {"mean": -1.229, "standard_error": 0.091, "cells": 128, "mean_from_the_stack_with_no_layer": -0.965}, "r2SCAN": {"vacuum_step_hafnia_less_silica_eV": -2.955, "slab_gap_eV": 2.244, "highest_filled_state_shares": {"O": 0.96, "Si": 0.03, "Hf": 0.0, "Ba": 0.01, "V": 0.0}, "lowest_empty_state_shares": {"O": 0.27, "Si": 0.01, "Hf": 0.03, "Ba": 0.01, "V": 0.68}, "threshold_shift_V": 1.527, "largest_force_left_eV_per_angstrom": 1.128, "dopants": {"Ba": {"effective_coordination_number": 5.19, "oxygen_bond_angstrom": 2.702, "share_of_its_oxygens_on_Si": 0.72, "share_of_its_oxygens_on_Hf": 0.24}, "V": {"effective_coordination_number": 4.08, "oxygen_bond_angstrom": 1.744, "share_of_its_oxygens_on_Si": 0.22, "share_of_its_oxygens_on_Hf": 0.56}}, "Si_O_Si_bridges": 41, "oxygens_on_one_Si": 16, "O_O_bonds": 0}, "structure_from_the_learned_potentials": {"cell_angstrom": [10.5, 10.5, 30.0], "elements": "O Si Si Si O O O Si O O O Si Si O Si O Si Si Si O Si O O Si O O O Si Si O O O O O Si O O Si O O Si O O O O Si O O Si O O O O Si O Si O O O Si Si O O Si O O O O O O O O O O O O O O O Hf O O O Hf O O O Hf O O Hf O Hf O O O O Hf O O O Hf O O Hf O O Hf Hf Hf O O O Hf O Hf O O O O O Hf Hf Hf Hf O O O Hf Hf O O Hf O O O Hf Hf Hf O Hf O O O O Ba O Ba O O O O O O O O O Ba Ba Ba Ba V V", "tags": "0011110000011011100100011010011000111010011111001101010011111000110111101221211111121212122121112112222112212112212122121212211112221222112122211111111111111111111", "positions_angstrom": [[3.377, 3.662, 5.96], [4.443, 4.417, 6.943], [7.296, 6.711, 9.042], [3.531, 0.431, 12.492], [6.796, 6.048, 10.465], [9.475, 5.81, 10.539], [4.053, 10.207, 8.408], [3.452, 9.07, 7.405], [10.32, 10.194, 5.773], [0.429, 7.787, 7.056], [9.6, 4.135, 7.271], [3.989, 8.336, 13.95], [4.935, 0.093, 9.757], [0.727, 4.237, 5.316], [7.021, 3.396, 17.361], [4.0, 10.296, 11.047], [10.347, 6.343, 13.333], [1.226, 7.245, 8.405], [0.24, 4.218, 8.39], [4.425, 6.325, 17.085], [5.361, 7.169, 6.888], [0.87, 9.965, 8.228], [9.397, 2.346, 5.282], [9.693, 7.436, 10.55], [0.848, 1.256, 10.034], [4.699, 8.564, 6.501], [9.51, 4.981, 12.842], [9.644, 3.925, 5.684], [10.428, 0.563, 8.903], [1.186, 5.76, 14.036], [9.058, 0.057, 9.59], [4.219, 6.012, 6.821], [7.773, 5.666, 7.915], [6.551, 6.678, 5.896], [1.483, 2.238, 11.14], [4.575, 1.448, 13.086], [10.17, 3.653, 9.748], [0.819, 9.331, 6.728], [5.47, 3.919, 17.659], [2.749, 7.837, 8.243], [1.814, 3.294, 6.162], [8.529, 7.69, 9.266], [2.046, 1.175, 12.271], [3.077, 9.624, 13.409], [6.32, 4.892, 12.842], [5.166, 0.058, 20.09], [6.019, 4.172, 6.551], [0.948, 5.666, 8.501], [7.997, 10.074, 10.736], [5.033, 1.702, 9.55], [9.992, 1.498, 7.65], [8.718, 8.662, 11.374], [1.41, 1.772, 5.752], [4.301, 3.105, 9.797], [2.364, 9.515, 6.277], [7.235, 5.285, 6.406], [3.056, 7.614, 15.148], [2.846, 3.02, 10.58], [0.547, 7.886, 9.729], [9.641, 4.307, 11.244], [6.674, 4.655, 11.298], [4.112, 3.984, 8.468], [5.928, 7.349, 8.416], [10.37, 1.303, 6.068], [5.302, 3.914, 10.774], [0.477, 3.262, 11.909], [1.483, 3.366, 7.76], [8.022, 0.457, 12.064], [6.455, 9.994, 10.046], [8.027, 3.722, 11.186], [0.159, 7.326, 12.06], [8.346, 4.826, 5.289], [1.688, 6.04, 17.208], [3.389, 5.405, 22.9], [10.388, 0.154, 22.897], [8.513, 1.601, 21.015], [6.887, 7.932, 22.71], [8.832, 4.113, 20.821], [7.2, 2.524, 16.052], [3.39, 8.242, 20.665], [5.138, 6.826, 21.017], [1.744, 1.564, 21.06], [4.288, 7.215, 12.86], [10.388, 3.931, 24.286], [3.166, 1.964, 18.893], [8.637, 2.638, 24.657], [0.023, 4.307, 18.952], [1.638, 1.268, 23.18], [3.22, 4.519, 15.585], [5.137, 7.89, 24.665], [3.389, 3.93, 24.283], [5.142, 1.478, 20.89], [5.14, 1.267, 23.18], [10.339, 6.891, 19.063], [1.588, 6.858, 21.073], [6.496, 10.331, 19.187], [3.387, 2.679, 22.696], [8.486, 0.661, 19.194], [5.034, 4.067, 20.736], [1.642, 5.078, 24.717], [3.388, 0.152, 22.894], [8.638, 6.523, 23.197], [1.637, 2.637, 24.65], [8.156, 4.609, 17.457], [1.635, 5.671, 19.31], [8.638, 10.334, 24.714], [10.389, 5.407, 22.904], [6.889, 8.119, 20.509], [10.387, 9.187, 24.292], [3.477, 3.065, 17.096], [9.082, 0.618, 17.281], [5.138, 2.636, 24.652], [10.381, 2.683, 22.699], [8.827, 5.432, 19.232], [5.139, 5.076, 24.715], [10.329, 8.117, 20.626], [10.379, 7.934, 22.711], [8.635, 7.891, 24.672], [5.258, 9.322, 21.146], [6.887, 2.68, 22.697], [6.457, 7.33, 18.819], [8.638, 1.27, 23.182], [6.924, 3.257, 20.668], [5.14, 6.519, 23.193], [6.89, 3.93, 24.285], [1.266, 10.28, 17.419], [1.492, 9.297, 20.353], [10.466, 1.375, 19.276], [1.858, 0.462, 19.242], [3.388, 9.186, 24.289], [6.89, 5.406, 22.902], [1.639, 10.333, 24.711], [10.499, 2.945, 20.592], [5.137, 10.332, 24.712], [1.635, 7.891, 24.664], [8.64, 5.078, 24.718], [5.08, 5.704, 19.081], [3.332, 3.083, 20.576], [6.888, 9.185, 24.291], [1.645, 4.168, 20.852], [1.638, 6.52, 23.194], [6.889, 0.152, 22.897], [3.386, 7.93, 22.708], [8.566, 6.875, 20.986], [5.369, 8.884, 14.58], [5.944, 10.443, 16.39], [7.332, 2.435, 18.776], [7.024, 7.358, 13.19], [3.312, 6.99, 19.215], [9.382, 7.14, 14.35], [8.762, 9.324, 20.095], [3.777, 10.011, 19.396], [6.914, 5.014, 19.683], [0.107, 0.843, 15.086], [4.208, 1.582, 16.301], [3.258, 4.468, 18.889], [1.24, 2.456, 16.9], [6.891, 2.266, 13.408], [3.365, 4.892, 12.838], [10.302, 4.436, 15.719], [0.116, 9.748, 13.044], [3.051, 6.186, 16.17], [0.267, 0.994, 16.699]]}, "structure_after_r2SCAN": {"cell_angstrom": [10.5, 10.5, 30.0], "elements": "O Si Si Si O O O Si O O O Si Si O Si O Si Si Si O Si O O Si O O O Si Si O O O O O Si O O Si O O Si O O O O Si O O Si O O O O Si O Si O O O Si Si O O Si O O O O O O O O O O O O O O O Hf O O O Hf O O O Hf O O Hf O Hf O O O O Hf O O O Hf O O Hf O O Hf Hf Hf O O O Hf O Hf O O O O O Hf Hf Hf Hf O O O Hf Hf O O Hf O O O Hf Hf Hf O Hf O O O O Ba O Ba O O O O O O O O O Ba Ba Ba Ba V V", "tags": "0011110000011011100100011010011000111010011111001101010011111000110111101221211111121212122121112112222112212112212122121212211112221222112122211111111111111111111", "positions_angstrom": [[3.377, 3.662, 5.96], [4.443, 4.417, 6.943], [7.293, 6.712, 9.031], [3.499, 0.403, 12.528], [6.786, 6.059, 10.464], [9.502, 5.839, 10.567], [4.053, 10.207, 8.408], [3.452, 9.07, 7.405], [10.32, 10.194, 5.773], [0.429, 7.787, 7.056], [9.6, 4.135, 7.271], [3.5, 8.305, 14.046], [4.929, 0.118, 9.737], [0.727, 4.237, 5.316], [5.982, 3.842, 17.291], [4.047, 10.357, 11.078], [10.057, 6.479, 13.346], [1.226, 7.245, 8.405], [0.24, 4.218, 8.39], [3.277, 6.564, 17.052], [5.361, 7.169, 6.888], [0.87, 9.965, 8.228], [9.397, 2.346, 5.282], [9.649, 7.474, 10.544], [0.825, 1.238, 10.082], [4.699, 8.564, 6.501], [9.538, 4.99, 12.858], [9.644, 3.925, 5.684], [10.428, 0.563, 8.903], [0.819, 6.107, 14.279], [9.056, 0.053, 9.574], [4.219, 6.012, 6.821], [7.773, 5.666, 7.915], [6.551, 6.678, 5.896], [1.509, 2.277, 11.101], [4.616, 1.166, 13.382], [10.145, 3.656, 9.743], [0.819, 9.331, 6.728], [4.405, 4.237, 17.625], [2.749, 7.837, 8.243], [1.814, 3.294, 6.162], [8.526, 7.69, 9.246], [2.122, 1.319, 12.293], [2.807, 9.594, 13.261], [6.378, 4.956, 12.88], [3.95, 0.485, 19.978], [6.019, 4.172, 6.551], [0.948, 5.666, 8.501], [7.959, 10.084, 10.679], [5.046, 1.723, 9.542], [9.992, 1.498, 7.65], [8.63, 8.686, 11.351], [1.41, 1.772, 5.752], [4.332, 3.135, 9.801], [2.364, 9.515, 6.277], [7.235, 5.285, 6.406], [2.319, 7.997, 15.16], [2.86, 3.051, 10.543], [0.544, 7.875, 9.752], [9.652, 4.336, 11.24], [6.682, 4.688, 11.335], [4.112, 3.984, 8.468], [5.928, 7.349, 8.416], [10.37, 1.303, 6.068], [5.324, 3.891, 10.835], [0.54, 3.344, 11.877], [1.483, 3.366, 7.76], [7.959, 0.502, 11.984], [6.434, 9.986, 9.99], [8.038, 3.746, 11.223], [0.029, 7.446, 12.126], [8.346, 4.826, 5.289], [0.603, 6.359, 17.078], [2.17, 5.875, 22.818], [9.169, 0.624, 22.815], [7.283, 2.039, 20.951], [5.669, 8.402, 22.628], [7.629, 4.569, 20.768], [6.263, 3.051, 15.95], [2.165, 8.71, 20.568], [3.904, 7.285, 20.928], [0.515, 2.018, 20.983], [3.77, 7.022, 13.128], [9.17, 4.401, 24.204], [1.822, 2.456, 18.798], [7.418, 3.107, 24.576], [-1.193, 4.772, 18.86], [0.419, 1.738, 23.098], [2.352, 4.709, 15.584], [3.918, 8.36, 24.584], [2.17, 4.399, 24.201], [3.931, 1.905, 20.782], [3.921, 1.736, 23.098], [9.157, 7.351, 18.978], [0.397, 7.313, 20.987], [5.296, 10.748, 19.108], [2.168, 3.148, 22.615], [7.28, 1.068, 19.114], [3.832, 4.474, 20.695], [0.423, 5.547, 24.635], [2.169, 0.621, 22.812], [7.419, 6.993, 23.115], [0.419, 3.107, 24.569], [6.976, 5.153, 17.406], [0.461, 6.121, 19.194], [7.42, 10.804, 24.632], [9.17, 5.877, 22.823], [5.708, 8.632, 20.434], [9.168, 9.656, 24.211], [2.598, 3.447, 17.088], [7.775, 0.878, 17.189], [3.919, 3.106, 24.57], [9.162, 3.152, 22.617], [7.61, 5.92, 19.209], [3.92, 5.546, 24.634], [9.15, 8.567, 20.542], [9.16, 8.404, 22.629], [7.417, 8.361, 24.59], [4.032, 9.776, 21.068], [5.668, 3.15, 22.616], [5.368, 7.736, 18.791], [7.419, 1.74, 23.101], [5.728, 3.682, 20.584], [3.922, 6.988, 23.112], [5.671, 4.399, 24.203], [-0.006, 10.586, 17.373], [0.266, 9.768, 20.291], [9.216, 1.812, 19.205], [0.598, 0.903, 19.109], [2.17, 9.655, 24.207], [5.671, 5.875, 22.82], [0.421, 10.802, 24.629], [9.282, 3.403, 20.495], [3.918, 10.802, 24.63], [0.417, 8.36, 24.582], [7.421, 5.548, 24.636], [3.895, 6.168, 19.041], [2.09, 3.544, 20.503], [5.67, 9.654, 24.21], [0.428, 4.63, 20.756], [0.42, 6.99, 23.112], [5.67, 0.622, 22.815], [2.167, 8.4, 22.627], [7.368, 7.333, 20.926], [4.885, 8.835, 14.651], [5.058, 10.906, 15.948], [6.262, 2.885, 18.687], [6.56, 7.533, 13.101], [2.105, 7.475, 19.1], [8.89, 7.125, 14.236], [7.562, 9.769, 20.07], [2.528, 10.494, 19.34], [5.709, 5.425, 19.633], [-1.231, 0.865, 14.887], [3.139, 1.861, 16.37], [2.121, 4.923, 18.87], [-0.3, 2.669, 16.654], [6.984, 2.29, 13.391], [2.978, 4.722, 13.015], [9.14, 4.971, 15.841], [-0.044, 9.944, 13.006], [1.955, 6.451, 15.98], [-1.065, 1.17, 16.505]]}, "run_times": ["melt and quench of 2 cells with the learned potential PET-MAD, 64 runs (163 atoms): 2,195 to 5,053 s each on 4 vCPUs (AMD EPYC, Intel Xeon).", "r²SCAN relaxation, 128 runs (163 atoms): 127 to 901 s each on 16 vCPUs (AMD EPYC, Intel Xeon).", "HSE06 single point, 4 runs (163 atoms): 440 to 866 s each on 16 vCPUs (AMD EPYC, Intel Xeon)."]}